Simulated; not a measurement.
{"material": "amorphous B₆₁C₃₃H₆ at 1.824 g/cm³", "family": "covalent amorphous films", "design": {"base": "B", "second": "H", "second_percent": 6, "third": "C", "third_percent": 33, "fourth": null, "fourth_percent": 0, "packing": 68}, "nominal_atomic_percent": {"B": 61.0, "C": 33.0, "H": 6.0}, "method": "Learned potentials (NEPs) cooled 6 melts of about 104 atoms (starting temperature 2700 to 3200 K) at 5.9 to 25 K/ps, at the design's density. Of several coolings of each, the amorphous one of lowest energy was annealed by the learned potential PET-MAD. The amorphous ones were 6 from NEP89. r²SCAN+rVV10 then relaxed each glass's atoms at 0 K. Springs hindered gas molecules from forming while it was hot, and where there is Si they also hinder any O from bonding to C or H. The density is an input. So fast a quench leaves far more dangling bonds than a real film has, and the composition may really crystallise or unmix. VASP then calculated the cells in r²SCAN+rVV10 at one k-point, without spin. A cell counts as relaxed if no force is over 0.15 eV/Å. A learned potential proposes how the ions follow a strain or a field, and directions in which it slides are pinned. That can leave one cell's modulus a fifth too high. The moduli are Voigt's averages, an upper bound. Neighbours are counted within 0.4 Å of the sum of their covalent radii but not across four-membered rings, and their means are over the atoms other than hydrogen. The mean bond length averages each kind of bond's median, and leaves out bonds to hydrogen. The formation energy is from the elements' crystals and molecules, whose runs had their own cutoff and k-meshes, with no correction. The electrons' responses are plain r²SCAN's. The spectrum is of independent electrons on a finer mesh, with the empty bands raised by HSE06's shift. The index is at 633 nm, from ε∞ in a finite field, with that spectrum's dispersion. A defect's absorption can pull a cell's index below √ε∞.", "check_against_measurements": {"summary": "Against measurements on deposited films, at their measured densities, this method's mean error, and its root-mean-square error in a change, were: Young's modulus 15% high and 31% (9 cases, and 4 with no value); index 31% high and 76% (10 cases, and 7 with no value); dielectric constant κ 4% low and 23% (13 cases, and 1 with no value). Over amorphous materials of all sorts, they were 1% high and 2% for 50 bond lengths, and 1% high and 13% for 53 coordination numbers. The index did no better than predicting no change. No formation energy or thermal conductivity was compared.", "properties": {"Young's modulus": {"bar": "missed, with an error in a change of 31%, against a bar of 22% and 143% for predicting no change", "least_change_taken_as_resolved": "37%"}, "dielectric constant κ": {"bar": "missed, with an error in a change of 23%, against a bar of 15% and 40% for predicting no change", "least_change_taken_as_resolved": "27%"}, "mean bond length": {"bar": "missed, with an error in a change of 2.7% among films, against a bar of 2% and 22% for predicting no change", "least_change_taken_as_resolved": "4%"}, "mean coordination number": {"bar": "missed, with an error in a change of 13% (15% among films), against a bar of 10% and 69% for predicting no change", "least_change_taken_as_resolved": "17%"}}, "failed": {"refractive index": "an error in a change of 76%, against a bar of 3.5% and 18% for predicting no change"}}, "caution": "Some of these results are doubtful; see the notes after them.", "density_g_per_cm3": {"mean": 1.824, "standard_error": 0.0, "cells": 6}, "youngs_modulus_gpa": {"mean": 191.145, "standard_error": 3.9, "cells": 5}, "mean_coordination": {"mean": 4.272, "standard_error": 0.088, "cells": 6}, "mean_bond_length_angstrom": {"mean": 1.677, "standard_error": 0.005, "cells": 6}, "formation_energy_ev_per_atom": {"mean": 0.337, "standard_error": 0.009, "cells": 6}, "pressure_gpa": {"mean": -4.153, "standard_error": 0.953, "cells": 6}, "reuss_lower_bound_on_youngs_modulus_gpa": 175.892, "neighbours": {"B": {"B": {"number": 2.95, "median_distance_angstrom": 1.794}, "C": {"number": 1.567, "median_distance_angstrom": 1.596}, "H": {"number": 0.024, "median_distance_angstrom": 1.194}}, "C": {"B": {"number": 2.898, "median_distance_angstrom": 1.596}, "C": {"number": 0.741, "median_distance_angstrom": 1.454}, "H": {"number": 0.137, "median_distance_angstrom": 1.099}}, "H": {"B": {"number": 0.243, "median_distance_angstrom": 1.194}, "C": {"number": 0.757, "median_distance_angstrom": 1.099}}}, "notes_on_the_results": {"remarks": ["Cell 1 gave no response to a field. Its ε∞ was very uneven or far too large, as a level in the gap can make it, and is left out.", "Cell 2 gave no ions' response. The learned potential, which proposes the ions' moves, kept sliding into other minima.", "Cell 3 gave no elastic constants. The learned potential, which proposes the ions' moves, kept sliding into other minima.", "Cell 3 gave no response to a field. Its ε∞ was very uneven or far too large, as a level in the gap can make it, and is left out.", "Cell 4 gave no response to a field. Its ε∞ was very uneven or far too large, as a level in the gap can make it, and is left out.", "Cell 2's response to a field is kept, but is doubtful. Its gap in r²SCAN is under 0.25 eV on the spectrum's finer mesh, and defect levels often inflate such a cell's ε∞, which here is 11.8.", "HSE06's highest filled and lowest empty levels at Γ, which may be a defect's, lie 0.77, 0.77, 1.00, 0.99 eV apart in the cells. It puts the six levels on each side of the gap 0.54 eV further apart, on average, than r²SCAN does."]}, "run_times": ["melt and quenches on learned NEPs in LAMMPS, and an anneal on PET-MAD-S 1.6, 6 runs (101 to 105 atoms): 2,741 to 2,940 s each on 4 vCPUs (Intel Xeon).", "r²SCAN+rVV10 relaxation in VASP, 6 runs (101 to 105 atoms): 524 to 1,590 s each on 16 vCPUs (AMD EPYC, Intel Xeon).", "r²SCAN response to a field in VASP, 4 runs (101 to 105 atoms): 650 to 1,827 s each on 16 vCPUs (AMD EPYC, Intel Xeon).", "r²SCAN response to a field in VASP (again, by damped steps, as the Born charges had missed their sum rule), with no result: 8,344 s on 16 vCPUs (AMD EPYC).", "r²SCAN+rVV10 force constants in VASP, 2 runs (104 to 105 atoms): 619 to 751 s each on 16 vCPUs (AMD EPYC).", "r²SCAN+rVV10 elastic constants in VASP, 5 runs (101 to 105 atoms): 831 to 1,391 s each on 16 vCPUs (AMD EPYC).", "HSE06 levels in VASP, 4 runs (101 to 105 atoms): 54 to 104 s each on 16 vCPUs (AMD EPYC, Intel Xeon).", "r²SCAN optical spectrum in VASP, 4 runs (101 to 105 atoms): 202 to 369 s each on 16 vCPUs (AMD EPYC, Intel Xeon).", "r²SCAN response to a field in VASP (again, by damped steps, as the Born charges had missed their sum rule) (101 atoms): 5,114 s on 16 vCPUs (AMD EPYC).", "r²SCAN+rVV10 force constants in VASP, with no result, 2 runs: 373 to 518 s each on 16 vCPUs (AMD EPYC).", "r²SCAN+rVV10 elastic constants in VASP, with no result: 250 s on 16 vCPUs (Intel Xeon)."]}